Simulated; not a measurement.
{"formula": "Ag2UO2F4", "space_group": "C2/m", "property": "spin–orbit splittings at the band edges", "method": {"name": "r²SCAN with spin–orbit coupling", "program": "dft", "known_error": "In our tests on 11 semiconductors with no atom heavier than tellurium, r²SCAN's split-off energies were typically 5% under the measured ones (in Carrier and Wei, arXiv:cond-mat/0403409), while its gaps are usually too narrow, and its spin splittings have had only one test against measurement (Sakano et al., arXiv:1205.3005)."}, "notes": ["The bands, and so the gap, were made self-consistent with spin–orbit coupling, with no atom moved.", "The crystal has an inversion, which with time reversal keeps every level twofold, so no band's spins are split.", "Coordinates of k are in the reciprocal axes of the conventional cell.", "The remaining notes are on the crystal's structure and ground state.", "Where empty 5f levels set the gap, that in r²SCAN can be far narrower than a hybrid functional's, and we haven't tested it against measurement.", "With spin–orbit coupling a gap in r²SCAN is usually too narrow, so it needn't be nearer the real one than the gap without."], "structure": {"cell": {"a": 9.833, "b": 6.408, "c": 4.077, "beta": 98.73}, "sites": [["Ag", "4i", 0.3596, 0, 0.645], ["U", "2a", 0, 0, 0], ["O", "4i", 0.1293, 0, 0.3715], ["F", "8j", 0.1067, 0.2813, 0.8444]], "relaxed_in": "r²SCAN", "starting_structure": "a calculated one from the Alexandria database"}, "values": {"r²SCAN_gap_without_the_coupling_eV": 1.75, "r²SCAN_gap_with_the_coupling_eV": 1.54, "valence_top_at": "near k = (0.42, 0.47, 0)", "conduction_bottom_at": "near k = (0.17, 0.5, −0.5)", "valence_spin_splitting_meV": 0, "valence_spin_splitting_coefficient_α_eV_Å": 0, "conduction_spin_splitting_meV": 0, "conduction_spin_splitting_coefficient_α_eV_Å": 0}, "ground_state": {"method": "r²SCAN", "program": "dft", "energy_above_hull_meV_per_atom": 15, "magnetic_order": "none"}, "notes_on_the_results": {"notes": ["Without the coupling, neither edge is a threefold level that lies clear of the other bands, so no split-off energy is given."]}, "run_times": {"this_property": ["r²SCAN+SOC single point with band energies (9 atoms, 72 k-points, with a search for the band edges over many further k-points): 7 s on 16 vCPUs (AMD EPYC)."]}}